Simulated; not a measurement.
{"material": "amorphous Hf₅₃Mg₄₇ oxide", "nominal_atomic_percent": {"Hf": 20.95, "Mg": 18.58, "O": 60.47}, "how_its_cells_were_made": "The learned potential PET-MAD-S 1.6 cooled 6 melts of about 100 atoms (starting temperature 3900 to 4500 K) at 88 to 890 K/ps, with its pressure corrected to DFT's, to 45% of their starting temperature, and then to 300 K in a few ps. VASP, in r²SCAN+rVV10 without spin, then relaxed each glass's atoms and volume at 0 K. Springs kept the hot anions from pairing. So fast a quench leaves more disorder than a real glass has, and the composition may really crystallise or unmix.", "cell": "Number 5 of 6. One cell's values scatter about the glass's.", "atoms_in_the_cell": {"Hf": 21, "Mg": 18, "O": 60}, "structure": {"method": "A learned potential's quench, last relaxed in r²SCAN+rVV10 by our DFT code.", "cubic_cell_side_angstrom": 10.487, "positions_angstrom": {"Hf": [[9.76, 3.71, 0.97], [5.36, 4.76, 2.12], [9.14, 1.3, 8.96], [4.87, 5.65, 8.92], [2.01, 10.2, 5.31], [1.97, 3.04, 3.9], [9.69, 1.52, 3.52], [6.59, 7.45, 1.09], [2.29, 8.13, 0.22], [9.06, 9.62, 0.74], [6.74, 7.04, 6.37], [1.55, 0.8, 1.29], [1.77, 5.68, 2.33], [6.62, 9.47, 8.92], [0.86, 7.1, 5.34], [2.0, 2.82, 8.88], [8.72, 6.38, 3.73], [8.18, 4.44, 8.69], [5.56, 4.31, 5.15], [1.52, 5.82, 8.72], [7.08, 1.81, 1.29]], "Mg": [[0.76, 9.39, 8.14], [9.85, 6.78, 0.8], [4.67, 9.71, 1.65], [1.36, 8.74, 2.82], [5.34, 1.33, 3.98], [2.84, 4.97, 6.11], [8.94, 7.73, 8.42], [5.43, 9.88, 5.99], [4.23, 7.57, 3.89], [7.57, 1.6, 6.16], [8.82, 9.51, 5.77], [4.0, 2.38, 1.44], [3.77, 7.99, 7.31], [5.71, 2.31, 8.16], [3.34, 0.12, 8.64], [0.11, 2.64, 6.42], [7.23, 9.34, 3.45], [3.73, 1.95, 6.18]], "O": [[3.18, 7.15, 9.14], [2.76, 9.67, 1.64], [0.67, 0.09, 3.3], [5.82, 2.51, 6.16], [2.44, 8.42, 4.46], [8.87, 2.94, 7.51], [2.21, 6.64, 6.84], [5.42, 8.89, 0.06], [5.83, 3.21, 3.42], [5.47, 0.87, 2.07], [3.19, 4.56, 9.14], [8.09, 6.11, 7.7], [3.14, 4.22, 2.09], [7.94, 8.0, 4.73], [0.01, 3.1, 4.48], [3.99, 0.33, 5.1], [7.26, 0.92, 8.03], [0.65, 2.6, 2.11], [2.87, 1.61, 2.82], [1.83, 5.29, 4.33], [8.32, 2.79, 10.19], [7.93, 8.1, 10.11], [5.72, 7.37, 8.25], [2.5, 9.63, 7.13], [0.6, 3.87, 9.91], [2.73, 1.82, 0.06], [1.39, 4.12, 7.33], [9.28, 0.96, 5.42], [1.95, 9.83, 9.72], [1.3, 6.27, 0.33], [5.33, 5.99, 0.41], [6.24, 4.13, 8.73], [0.57, 1.5, 8.17], [10.14, 0.91, 0.42], [0.33, 7.42, 8.66], [7.2, 5.47, 5.08], [8.34, 0.18, 2.41], [7.64, 8.75, 7.2], [4.83, 5.4, 6.76], [0.23, 8.97, 6.03], [6.78, 0.18, 4.86], [1.79, 1.72, 5.58], [10.09, 5.27, 2.2], [7.46, 0.3, 10.43], [9.74, 6.04, 5.42], [2.89, 7.26, 2.09], [5.67, 8.39, 2.67], [3.59, 3.5, 5.09], [5.0, 9.94, 7.92], [8.48, 2.79, 2.37], [9.42, 9.78, 8.94], [0.35, 8.64, 0.98], [5.07, 8.01, 5.69], [8.42, 7.97, 2.04], [8.9, 5.34, 10.33], [0.23, 7.3, 3.39], [7.11, 5.78, 2.32], [5.67, 3.16, 0.78], [4.73, 5.67, 3.81], [3.73, 1.97, 8.09]]}}, "density": {"method": "The volume that VASP's r²SCAN+rVV10 gave after the learned potential's quench.", "known_error": "It was 4% from the measured density (root mean square) in 45 oxide glasses and dense films.", "g_per_cm3": 7.41}, "thermal_conductivity": {"method": "Calculated by the harmonic theory of Allen and Feldman, in r²SCAN+rVV10 without spin, by our plane-wave PAW DFT code. That relaxed the cell's atoms again at its volume, to 0.003 eV/Å, and found its force constants by perturbation theory, at 500 eV and Γ. They were interpolated to 4×4×4 wavevectors, with the long-ranged forces of the Born charges. A mode's diffusivity sums its couplings to the others by the heat flux, and we gave that sum's delta function a Gaussian's standard deviation of 1.2 meV, which is four spacings of the lower half of the modes. The modes have Bose–Einstein statistics, and the structure is frozen at every temperature. Anharmonicity, the long free paths of sound waves, any electrons' heat and a film's interfaces are left out.", "known_error": "It usually reads low, and it failed its check on films. For about 55 bulk oxide glasses at room temperature, it gave a median 0.8 of the measured value, and 0.65 to 1.1 for eight in ten. About a quarter of those were measured as diffusivities, which we multiplied by our own heat capacities. For 19 oxide and nitride films the median was 0.8 too, but that range was 0.5 to 1.6, and it predicted the changes between one laboratory's films no better than assuming none. In–Zn and In–Ga–Zn oxides read 0.45 to 0.75, and no oxide of Hf or Zr could be checked. Other temperatures are nearly unchecked, and the cold values can be much lower still, as Si₃N₄'s was at 100 K.", "at_300_k_w_per_m_k": 0.899, "along_x_y_and_z_at_300_k_w_per_m_k": [0.886, 0.9, 0.912], "by_temperature_w_per_m_k": {"100 K": 0.394, "150 K": 0.58, "200 K": 0.724, "250 K": 0.826, "300 K": 0.899, "400 K": 0.989, "500 K": 1.04, "600 K": 1.07}}, "dielectric_response": {"method": "Perturbation theory in r²SCAN+rVV10 by our DFT code, on a shifted 2×2×2 mesh, with the ions' part from the harmonic modes at Γ. One soft mode can dominate that part in a cell.", "known_error": "These weren't themselves checked against measurements. In 356 oxide cells both constants were a median 2% above those of a method in VASP, whose static constant erred by about 25% against measured oxides. That one was 1.6 to 1.8 times too high for five of nine films with much La or Zr, and only 0.4 to 0.6 of the four highest measured constants, those of Nb₂O₅, SrTa₂O₆, LaLuO₃ and a bismuth borate.", "electronic_dielectric_constant": 3.87, "static_dielectric_constant": 18.3, "mean_born_charges_e": {"Hf": 4.73, "Mg": 2.12, "O": -2.29}}, "notes_on_the_results": {"remarks": ["2 of the 6 melts showed Bragg peaks at first, and ended amorphous only when cooled again, faster."]}, "run_times": ["r²SCAN+rVV10 relaxation, perturbation theory with a field and Allen–Feldman sums in our DFT code (99 atoms): 673 s on 16 vCPUs (AMD EPYC)."]}